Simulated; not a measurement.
{"formula": "Sr2MgTeO6", "space_group": "C2/m", "property": "point defect", "of": {"defect": "Sr on Mg's site"}, "method": {"name": "HSE06 supercell at one k-point, with the atoms held where r²SCAN left them after a search in PBEsol, and corrected for its size", "program": "VASP 6.6.1, with our DFT code for the band gap and the permittivities, and pydefect 0.10.1 for the correction", "known_error": "This sort of defect wasn't checked systematically, but donors' levels deeper than 0.1 eV were 0.3 eV from measured ones on average, and anion vacancies' 0.5 eV; it binds localised holes less deeply than our study in r²SCAN, by up to 2 eV in the widest gaps."}, "notes": ["Charges from +2 to −2 were calculated, in a supercell of 60 atoms whose images lie 9.7 Å apart. There, at one mean-value k-point, away from Γ, VASP relaxed 17 defect structures with PBEsol, and then, with r²SCAN, the best at each charge that the defect held. A relaxation stops, often at its first step in the second functional, once it is predicted to gain under 4 meV more in the first or 8 meV in the second, and that gain is counted. One that runs out of steps may have up to 50 meV left. The size correction (after Kumagai and Oba) uses a static permittivity of 12.9 to 15.8 by axis.", "VASP then ran HSE06 on three of the defect's structures and on the perfect cell, with the atoms held. Those are the states that were stable in r²SCAN or might become so, and the hybrid hasn't tested any other charge. The valence-band top is the perfect cell's highest level, moved by r²SCAN's step from its k-point to the true top, and the gap of 4.6 eV is HSE06's by our DFT code. These values leave out spin–orbit coupling, which hardly changes the ground state's gap.", "An electron that might trap itself beside it wasn't sought.", "The remaining notes are on the crystal's structure and ground state.", "The gap in r²SCAN is typically 20 to 30% too narrow, by our tests."], "caution": "Some of these results are doubtful; see the notes after them.", "values": {"stable_charges": null, "transition_levels": null}, "structure": {"cell": {"a": 9.694, "b": 5.596, "c": 5.63, "beta": 125.43}, "sites": [["Sr", "4i", 0.2499, 0, 0.7481], ["Mg", "2a", 0, 0, 0], ["Te", "2d", 0, 0.5, 0.5], ["O", "4i", 0.2594, 0, 0.2133], ["O", "8j", 0.024, 0.2584, 0.2842]], "relaxed_in": "r²SCAN", "starting_structure": "a calculated one from the Materials Project"}, "ground_state": {"method": "r²SCAN", "program": "our DFT code", "energy_above_hull_meV_per_atom": 0, "magnetic_order": "none"}, "notes_on_the_results": {"notes": ["Its levels in HSE06 aren't settled, since the study in r²SCAN, with self-interaction taken out, traps a hole on it, and the hybrid binds it less than that study does, and by under 0.6 eV if at all, on a structure from that study.", "Counting from the valence-band top, the study from r²SCAN's energies, in the same gap, has (+1/0) at 0.74 eV. That study's energy at a charge of +1 isn't plain r²SCAN's, whose self-interaction tends to spread a carrier. The trapped hole's energy is taken from its orbital, as calculated in the same structure without that carrier.", "These further numbers aren't settled. By HSE06's own states, at +1, 0 and −2, (+1/0) lies 0.22 eV above the valence-band top, and (0/−2) lies 0.01 eV below the conduction-band bottom."]}, "run_times": {"this_property": ["Our DFT code, r²SCAN single point (10 atoms, 4×4×4 k-mesh): 4 s on 4 vCPUs (Intel Xeon 6975P-C).", "Our DFT code, HSE06 single point with band energies (10 atoms, 48 k-points, bands at 2 k-points): 35 s on 16 vCPUs (AMD EPYC).", "Our DFT code, r²SCAN single point with band energies (10 atoms, 162 k-points, bands at 4 k-points): 7 s on 4 vCPUs (AMD EPYC).", "Our DFT code, r²SCAN DFPT Γ-point phonons, permittivity and Born charges with their ground state (10 atoms, 4×4×4 k-mesh, further k-points of its own for the field's response): 88 s on 4 vCPUs (Intel Xeon Platinum 8488C).", "pydefect, finite-size charge corrections, 21 runs: 2 to 4 s each on 4 vCPUs, summing to 53 s.", "Its runs, timed or not, include those on the perfect crystal, and the semilocal search for the defect's structures."]}}